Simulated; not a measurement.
{"formula": "Ca2GaMoO6", "space_group": "P2_1/c", "property": "refractive index and optical absorption", "method": {"name": "r²SCAN+U by independent particles, moved to HSE06's gap, without excitons, local fields, phonons or spin–orbit coupling", "program": "dft", "known_error": "We have no test on magnets, and in our tests on 54 other crystals with direct gaps over 1.2 eV, it missed the refractive index measured below the gap by 3% on average."}, "notes": ["Those differ slightly, which adds to the error of any difference between the runs, and can by itself fail a check.", "In a magnet one shift for all transitions is crude, and those within an ion's own shell, which colour many such crystals, are missing.", "The onsets share the error of HSE06's gap. In our one test on a magnet of a 4d or 5d metal HSE06's gap was about 2 eV wider than the measured one, and in 44 magnetic insulators of 3d metals it missed by 0.7 eV on average.", "Coordinates of k are in the reciprocal axes of the conventional cell.", "The remaining notes are on the crystal's structure and ground state.", "The gap in r²SCAN+U may be too narrow, but a U on Mo or W can also open a gap in a crystal that is really a metal.", "r²SCAN+U can choose the wrong magnetic order, or give one to a crystal that really has none.", "A U can give moments to a compound with one d electron that really has none, as it does the metal SrVO₃, and VO₂, whose ions really pair."], "caution": "Some of these results are doubtful; see the notes after them.", "values": {"refractive_index_at_long_wavelengths": 2.22, "electronic_permittivity": 4.95, "refractive_index_at_589_nm": 2.41, "refractive_index_at_589_nm_by_polarisation": {"at 54° from c": 2.32, "along b": 2.41, "at 19° from a": 2.49}, "birefringence_at_long_wavelengths": 0.069, "birefringence_at_589_nm": 0.169, "abbe_number": null, "onset_of_direct_absorption_at_1_per_μm_eV": 1.84, "onset_above_band_gap_eV": 0.13, "onset_of_direct_absorption_at_10_per_μm_eV": 2.21, "direct_absorption_at_589_nm_per_μm": 6.3, "efficiency_of_an_ideal_solar_cell_0.5_μm_thick_by_direct_absorption_percent": 15.7}, "structure": {"cell": {"a": 5.38, "b": 5.474, "c": 9.424, "beta": 125.3}, "sites": [["Ca", "4e", 0.2562, 0.0472, 0.7467], ["Ga", "2a", 0, 0, 0], ["Mo", "2d", 0.5, 0, 0.5], ["O", "4e", 0.1617, 0.0236, 0.2466], ["O", "4e", 0.2493, 0.7101, 0.0469], ["O", "4e", 0.3453, 0.2156, 0.0412]], "relaxed_in": "r²SCAN+U (U = 2.7 eV on Mo)", "starting_structure": "a calculated one from the Alexandria database"}, "ground_state": {"method": "r²SCAN+U", "program": "dft", "energy_above_hull_meV_per_atom": 26, "magnetic_order": "ferromagnetic"}, "notes_on_the_results": {"notes": ["Every transition is moved up by 0.47 eV, which makes the least direct gap 1.81 eV, as in HSE06. The band gap in HSE06 is 1.71 eV, and without phonons nothing is absorbed between the two.", "The transition across r²SCAN+U's least direct gap, at a point near k = (0.26, 0, −0.49), is weak: its Kane energy 2|p|²/m is 0.03 eV, as a mean over polarisations. The first transition at that point whose mean Kane energy is 1 eV or more lies 2.26 eV higher.", "The polarisations' onsets lie close together: their spread, from where one reaches 1 per μm to where all do, is 0.07 eV.", "Up to 9 eV, the mean ε₂, smoothed, has peaks of 1.5 at 2.2 eV and 5.3 at 4.7 eV.", "Light of 589 nm lies above the direct gap, so the index there is the real part of a complex one, which we haven't tested and which can change fast with the wavelength. The mean index doesn't rise from 656 nm to 486, where it is 2.48 and 2.18, so it has no Abbe number.", "Sunlight (AM1.5G) offers 22.1 mA/cm² above the band gap of 1.71 eV, of which a film 500 nm thick on a mirror, with no reflection at its front, absorbs 12.2 by direct transitions. With only the radiative loss of a perfect absorber with that gap, a film's efficiency would be 15.7%.", "HSE06 can hold up moments and open a false gap in a compound of a 4d or 5d metal that is really a metal, as many ruthenates and molybdates are."]}, "run_times": {"this_property": ["HSE06 single point with band energies (20 atoms, 36 k-points, bands at 10 k-points, spin-polarised): 1.9 min on 16 vCPUs (AMD EPYC).", "PBEsol+U single point, 2 runs (20 atoms, 12 k-points, spin-polarised): 11 to 12 s each on 4 vCPUs (AMD EPYC).", "PBEsol+U search for the lowest filling of the orbitals (20 atoms, 12 k-points, spin-polarised, light settings): 2.1 min on 4 vCPUs (AMD EPYC).", "HSE06 single point with band energies (20 atoms, 36 k-points, bands at 10 k-points, spin-polarised): 8.2 min on 16 vCPUs (AMD EPYC).", "r²SCAN+U single point with independent-particle optics, 2 runs (20 atoms, 192 k-points, spin-polarised): 63 s (1 k-point for the optics, 55 empty bands) and 19 min (83 empty bands) on 16 vCPUs (AMD EPYC).", "Together these used 8.1 vCPU-hours."]}}